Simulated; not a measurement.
{"material": "amorphous SiO₂/largely crystalline HfO₂ with an oxide layer of 50% Ge and 50% La, at 3.6×10¹⁴ cations/cm²", "family": "thinner and thicker dipole layers between amorphous silica and largely crystalline hafnia", "design": {"dopant": "La", "codopant": "Ge", "share": 50, "cations": 4}, "added_cations_1e14_per_cm2": {"Ge": 1.81, "La": 1.81}, "method": "Learned potentials made this structure. NEP89 quenched the two films, and PET-MAD relaxed them, and then, with every mass set to 25 u, melted the middle of the stack at 5000 K, held it at 3200 K for 4.5 ps, cooled it to 1400 K in 9 ps and then to 100 K, and relaxed it. r²SCAN at 500 eV (PAW, Γ point, dipole correction) then relaxed it for up to 12 steps, towards 0.12 eV/Å. Atoms tagged 0 stayed where the potentials put them, and those tagged 2 moved as one body. The undoped stacks' and crystalline oxides' values were calculated beforehand in the DFT code, with the same PAW files. A threshold shift is the vacuum step of a blank, which is the same stack with a layer of HfO₂, less this stack's. The blank's layer has as many cations as this one. What HSE06 adds to the blank is taken from a blank with eight. No cell was tested for whether bonds still join the silica to the hafnia.", "check_against_measurements": "At this dose the method failed its check. With La, Al and Y, mean shifts from the blank were 0.165 V off, where predicting no shift gives 0.166, though the three came out in the measured order. From the stack with no layer, which wasn't the check's zero, they were 0.05 V off. The measured values were interpolated or scaled from other doses, and the other elements and quantities are unchecked at this one. No measured shift was compared for Ge. Measured with La alone, in other stacks: −55 mV for each 10¹⁴/cm² (Suarez-Segovia et al., IEEE Electron Device Letters), and −0.35 V from a cap of unknown dose (Sato et al., VLSI Symposium 2008).", "limits": "There is no silicon channel, gate metal or fixed charge, and the layer was put at the interface by hand. The potentials have no explicit long-range electrostatics. PET-MAD's energies favour large dipoles more than r²SCAN's do, so it probably exaggerates differences between layers. The slab's free faces can set its gap. The melt's height is fixed by an assumed volume for each oxide, which the added thickness mostly repeats.", "note": "This is one small glass. Its step scatters from glass to glass by 0.6 to 1.2 V, depending on the layer, so only the mean of many is a prediction. A state's shares are as the DFT code divides it among the atoms, and another division would give other shares.", "zero_of_the_shifts": "The blank only adds HfO₂ to HfO₂, which should shift nothing, yet its vacuum step lies 0.21 ± 0.05 V from that of the stack with no layer, for an unknown cause. So the zero of these shifts is unsure by about that much, and those from the blank were mostly more negative than the measured ones.", "threshold_shift_of_all_cells_V": {"mean": -0.225, "standard_error": 0.069, "cells": 127, "mean_from_the_stack_with_no_layer": -0.007}, "r2SCAN": {"vacuum_step_hafnia_less_silica_eV": -2.456, "slab_gap_eV": 3.956, "highest_filled_state_shares": {"O": 0.95, "Si": 0.03, "Hf": 0.0, "Ge": 0.0, "La": 0.02}, "lowest_empty_state_shares": {"O": 0.39, "Si": 0.0, "Hf": 0.6, "Ge": 0.0, "La": 0.0}, "threshold_shift_V": 1.284, "largest_force_left_eV_per_angstrom": 0.105, "dopants": {"Ge": {"effective_coordination_number": 3.94, "oxygen_bond_angstrom": 1.767, "share_of_its_oxygens_on_Si": 0.38, "share_of_its_oxygens_on_Hf": 0.5}, "La": {"effective_coordination_number": 4.45, "oxygen_bond_angstrom": 2.352, "share_of_its_oxygens_on_Si": 0.5, "share_of_its_oxygens_on_Hf": 0.5}}, "Si_O_Si_bridges": 42, "oxygens_on_one_Si": 12, "O_O_bonds": 0}, "structure_from_the_learned_potentials": {"cell_angstrom": [10.5, 10.5, 28.0], "elements": "O Si O Si O O O Si O O Si Si O O Si Si O Si O Si O O O O O O Si O O Si Si O Si O O O O O O O O O Si O Si Si Si Si O O O O O O O O Si Si O O O O Si Si O O Si O O O O Si O O Hf O Hf O O O O O O O Hf Hf O Hf O O O O O O O O O O O Hf O Hf O O O Hf Hf O Hf O Hf O O O O Hf O O O O O Hf Hf Hf O Hf O Hf O O O O O Hf Hf O Hf Hf Hf O Hf O Hf O O Ge O O Ge O O O La La O", "tags": "10011010111001110001011000111001110010000001100101111000100010110011111012112111111111122212211122222221211122212221212122211111222121122221112211111111111", "positions_angstrom": [[7.148, 3.108, 11.64], [8.084, 5.656, 6.597], [2.458, 1.23, 7.793], [1.388, 0.946, 12.132], [4.042, 6.2, 9.901], [4.621, 7.228, 5.502], [2.474, 3.014, 9.837], [8.967, 0.831, 7.181], [7.169, 6.0, 13.102], [5.986, 7.889, 10.431], [2.984, 3.214, 11.35], [7.81, 8.662, 6.798], [7.625, 8.585, 8.431], [8.642, 6.38, 10.872], [5.301, 6.479, 10.882], [6.6, 9.16, 9.585], [8.011, 5.58, 8.225], [2.859, 3.557, 5.764], [8.404, 7.239, 6.27], [8.649, 5.838, 12.423], [5.014, 1.647, 7.24], [1.773, 0.034, 15.672], [9.061, 1.708, 10.967], [6.356, 9.006, 6.166], [0.539, 3.223, 7.961], [4.599, 8.04, 7.965], [5.941, 3.546, 10.685], [9.174, 4.072, 9.896], [5.778, 4.229, 15.419], [5.016, 5.669, 5.916], [3.93, 6.607, 8.391], [7.17, 10.196, 10.706], [1.254, 7.37, 9.279], [1.745, 7.142, 10.826], [9.648, 1.973, 6.232], [4.716, 5.544, 7.494], [1.179, 0.637, 10.545], [10.43, 6.488, 8.949], [6.643, 5.344, 5.832], [5.637, 10.237, 8.755], [2.336, 6.854, 8.149], [2.965, 3.714, 7.375], [6.07, 1.26, 8.386], [6.196, 5.163, 10.516], [4.36, 8.38, 15.657], [10.417, 3.417, 6.443], [4.815, 8.59, 6.436], [1.983, 9.489, 14.419], [9.85, 0.458, 8.476], [9.622, 9.731, 10.893], [8.151, 0.371, 13.076], [2.739, 1.852, 12.186], [4.393, 6.549, 12.245], [3.967, 4.629, 5.169], [7.546, 1.38, 7.739], [0.984, 8.976, 9.041], [8.486, 0.255, 11.507], [3.644, 0.997, 6.651], [3.87, 9.921, 6.221], [9.304, 4.615, 6.212], [4.563, 3.425, 11.471], [1.226, 3.705, 5.46], [9.088, 5.66, 9.467], [8.733, 3.26, 11.246], [8.76, 9.914, 6.393], [3.258, 1.998, 5.404], [0.14, 10.207, 9.696], [5.409, 9.549, 15.932], [5.935, 2.499, 9.448], [9.213, 4.278, 12.441], [0.287, 1.736, 12.972], [2.073, 2.758, 8.328], [6.159, 1.778, 16.936], [3.282, 9.077, 21.009], [5.274, 3.572, 17.228], [8.548, 7.231, 19.066], [1.53, 7.963, 21.295], [3.243, 8.062, 16.943], [4.797, 0.05, 18.783], [10.301, 7.427, 17.007], [2.253, 4.532, 11.909], [7.177, 4.495, 17.824], [1.816, 0.049, 18.491], [8.245, 9.88, 15.562], [3.359, 1.32, 18.731], [3.362, 6.784, 18.638], [5.081, 2.629, 19.194], [10.28, 0.05, 22.398], [8.529, 4.147, 22.824], [5.028, 4.147, 22.831], [1.491, 7.829, 19.057], [8.532, 1.342, 22.773], [1.532, 9.401, 22.821], [5.106, 7.657, 19.203], [3.328, 2.821, 17.182], [0.917, 8.421, 15.095], [10.279, 9.077, 21.008], [8.529, 9.399, 22.824], [5.03, 6.59, 22.774], [3.281, 5.297, 22.4], [10.277, 1.3, 20.813], [3.282, 0.046, 22.4], [1.527, 6.591, 22.766], [8.646, 5.437, 15.56], [1.526, 1.343, 22.77], [10.373, 1.236, 18.668], [10.436, 6.344, 18.704], [1.103, 4.794, 15.687], [6.78, 0.048, 22.4], [3.282, 3.827, 21.009], [8.528, 2.712, 21.298], [8.54, 2.007, 19.074], [6.776, 3.828, 21.01], [3.282, 1.3, 20.818], [5.03, 9.398, 22.827], [1.468, 3.737, 17.278], [6.775, 6.551, 20.818], [7.508, 9.766, 18.431], [6.778, 9.079, 21.008], [1.483, 2.548, 19.206], [10.28, 6.55, 20.813], [8.529, 7.963, 21.297], [6.778, 5.296, 22.402], [1.294, 9.091, 17.192], [9.906, 4.539, 17.897], [6.638, 5.931, 15.011], [9.651, 6.699, 13.331], [6.589, 0.952, 18.729], [1.533, 4.149, 22.823], [3.281, 6.55, 20.816], [5.033, 1.341, 22.776], [0.312, 2.148, 16.953], [8.531, 6.588, 22.768], [0.384, 6.436, 14.802], [6.623, 6.383, 18.638], [10.281, 3.825, 21.008], [5.03, 7.96, 21.299], [1.532, 2.712, 21.296], [10.281, 5.297, 22.397], [3.476, 8.924, 14.39], [8.41, 8.714, 17.12], [10.033, 10.007, 17.597], [5.029, 2.71, 21.3], [6.778, 1.302, 20.816], [1.928, 6.579, 13.61], [2.622, 6.24, 12.077], [7.063, 7.156, 16.853], [8.47, 2.645, 15.828], [8.594, 4.111, 16.728], [1.597, 10.032, 12.964], [4.751, 5.41, 18.093], [4.991, 6.986, 15.219], [9.968, 1.104, 14.912], [6.518, 0.644, 14.865], [1.829, 5.378, 18.477]]}, "structure_after_r2SCAN": {"cell_angstrom": [10.5, 10.5, 28.0], "elements": "O Si O Si O O O Si O O Si Si O O Si Si O Si O Si O O O O O O Si O O Si Si O Si O O O O O O O O O Si O Si Si Si Si O O O O O O O O Si Si O O O O Si Si O O Si O O O O Si O O Hf O Hf O O O O O O O Hf Hf O Hf O O O O O O O O O O O Hf O Hf O O O Hf Hf O Hf O Hf O O O O Hf O O O O O Hf Hf Hf O Hf O Hf O O O O O Hf Hf O Hf Hf Hf O Hf O Hf O O Ge O O Ge O O O La La O", "tags": "10011010111001110001011000111001110010000001100101111000100010110011111012112111111111122212211122222221211122212221212122211111222121122221112211111111111", "positions_angstrom": [[7.199, 3.155, 11.638], [8.084, 5.656, 6.597], [2.458, 1.23, 7.793], [1.483, 0.964, 12.051], [4.07, 6.193, 9.898], [4.621, 7.228, 5.502], [2.502, 3.052, 9.823], [8.967, 0.831, 7.181], [7.324, 6.059, 13.056], [6.015, 7.91, 10.427], [3.04, 3.263, 11.322], [7.81, 8.662, 6.798], [7.625, 8.585, 8.431], [8.688, 6.412, 10.832], [5.358, 6.483, 10.848], [6.615, 9.173, 9.576], [8.011, 5.58, 8.225], [2.859, 3.557, 5.764], [8.404, 7.239, 6.27], [8.791, 5.878, 12.367], [5.014, 1.647, 7.24], [2.147, 0.011, 15.587], [9.085, 1.736, 10.909], [6.356, 9.006, 6.166], [0.539, 3.223, 7.961], [4.599, 8.04, 7.965], [5.995, 3.571, 10.665], [9.197, 4.084, 9.856], [6.034, 4.195, 15.3], [5.016, 5.669, 5.916], [3.93, 6.607, 8.391], [7.225, 10.209, 10.677], [1.256, 7.373, 9.272], [1.775, 7.165, 10.811], [9.648, 1.973, 6.232], [4.716, 5.544, 7.494], [1.248, 0.663, 10.47], [10.43, 6.488, 8.949], [6.643, 5.344, 5.832], [5.637, 10.237, 8.755], [2.336, 6.854, 8.149], [2.965, 3.714, 7.375], [6.07, 1.26, 8.386], [6.256, 5.18, 10.455], [4.553, 8.333, 15.501], [10.417, 3.417, 6.443], [4.815, 8.59, 6.436], [2.208, 9.483, 14.301], [9.85, 0.458, 8.476], [9.693, 9.757, 10.892], [8.251, 0.39, 13.024], [2.811, 1.891, 12.144], [4.476, 6.549, 12.22], [3.967, 4.629, 5.169], [7.546, 1.38, 7.739], [0.984, 8.976, 9.041], [8.546, 0.282, 11.448], [3.644, 0.997, 6.651], [3.87, 9.921, 6.221], [9.304, 4.615, 6.212], [4.618, 3.478, 11.46], [1.226, 3.705, 5.46], [9.1, 5.667, 9.44], [8.779, 3.287, 11.213], [8.76, 9.914, 6.393], [3.258, 1.998, 5.404], [0.179, 10.225, 9.668], [5.544, 9.538, 15.815], [5.96, 2.484, 9.465], [9.311, 4.306, 12.384], [0.346, 1.705, 12.879], [2.073, 2.758, 8.328], [6.438, 1.765, 16.802], [3.586, 9.028, 20.862], [5.544, 3.555, 17.097], [8.846, 7.222, 18.939], [1.834, 7.914, 21.147], [3.464, 7.998, 16.789], [5.1, 0.049, 18.659], [10.574, 7.409, 16.885], [2.301, 4.567, 11.894], [7.462, 4.492, 17.691], [2.097, 0.034, 18.373], [8.421, 9.867, 15.482], [3.647, 1.295, 18.577], [3.65, 6.749, 18.489], [5.372, 2.617, 19.055], [10.585, 0.001, 22.25], [8.833, 4.099, 22.676], [5.332, 4.098, 22.684], [1.782, 7.804, 18.926], [8.836, 1.293, 22.625], [1.837, 9.353, 22.674], [5.39, 7.627, 19.062], [3.614, 2.799, 17.026], [1.064, 8.503, 14.99], [10.584, 9.028, 20.861], [8.833, 9.35, 22.676], [5.334, 6.541, 22.626], [3.586, 5.248, 22.252], [10.581, 1.251, 20.665], [3.586, -0.002, 22.253], [1.831, 6.542, 22.619], [8.932, 5.44, 15.452], [1.83, 1.294, 22.622], [10.679, 1.234, 18.513], [10.737, 6.314, 18.563], [1.346, 4.833, 15.583], [7.085, -0.001, 22.252], [3.587, 3.779, 20.861], [8.833, 2.663, 21.15], [8.844, 2.005, 18.941], [7.08, 3.78, 20.863], [3.586, 1.252, 20.67], [5.335, 9.349, 22.679], [1.761, 3.731, 17.109], [7.079, 6.502, 20.67], [7.809, 9.749, 18.34], [7.082, 9.03, 20.86], [1.788, 2.535, 19.06], [10.584, 6.501, 20.666], [8.833, 7.914, 21.15], [7.083, 5.248, 22.254], [1.581, 9.08, 17.071], [10.194, 4.511, 17.784], [6.886, 5.908, 14.952], [9.824, 6.736, 13.242], [6.89, 0.938, 18.585], [1.837, 4.1, 22.676], [3.586, 6.502, 20.668], [5.338, 1.292, 22.628], [0.612, 2.134, 16.801], [8.836, 6.54, 22.62], [0.536, 6.47, 14.74], [6.916, 6.371, 18.498], [10.585, 3.777, 20.861], [5.334, 7.912, 21.151], [1.836, 2.663, 21.149], [10.585, 5.248, 22.249], [3.664, 8.828, 14.218], [8.695, 8.715, 17.01], [10.313, 10.023, 17.425], [5.333, 2.661, 21.153], [7.083, 1.254, 20.668], [2.078, 6.633, 13.57], [2.711, 6.268, 12.018], [7.342, 7.166, 16.73], [8.752, 2.64, 15.705], [8.887, 4.098, 16.606], [1.775, 10.066, 12.88], [5.041, 5.396, 17.944], [5.242, 6.957, 15.117], [10.17, 0.998, 14.852], [6.644, 0.632, 14.714], [2.12, 5.352, 18.342]]}, "run_times": ["melt and quench of 2 cells with the learned potential PET-MAD, 64 runs (155 atoms): 2,180 to 5,433 s each on 4 vCPUs (AMD EPYC, Intel Xeon).", "r²SCAN relaxation, 128 runs (155 atoms): 104 to 811 s each on 16 vCPUs (AMD EPYC, Intel Xeon).", "HSE06 single point, 4 runs (155 atoms): 494 to 588 s each on 16 vCPUs (AMD EPYC)."]}